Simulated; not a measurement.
{"material": "amorphous SiO₂/largely crystalline HfO₂ with an oxide layer of 75% Mo and 25% Ge", "family": "dipole layers between amorphous silica and largely crystalline hafnia", "design": {"dopant": "Ge", "codopant": "Mo", "share": 75}, "added_cations_1e14_per_cm2": {"Ge": 1.81, "Mo": 5.44}, "method": "Learned potentials made this structure. NEP89 quenched the two films, and PET-MAD relaxed them, and then, with every mass set to 25 u, melted the middle of the stack at 5000 K, held it at 3200 K for 4.5 ps, cooled it to 1400 K in 9 ps and then to 100 K, and relaxed it. r²SCAN at 500 eV (PAW, Γ point, dipole correction) then relaxed it for up to 12 steps, towards 0.12 eV/Å. Atoms tagged 0 stayed where the potentials put them, and those tagged 2 moved as one body. The undoped stacks' and crystalline oxides' values were calculated beforehand in the DFT code, with the same PAW files. A threshold shift is the vacuum step of a blank, which is the same stack with a layer of HfO₂, less this stack's.", "check_against_measurements": "This method missed its check: for six elements, differences between mean shifts were 0.32 V off, where 0.25 was allowed and predicting no change gives 0.44. That supports a large change's direction, and not its size. The other quantities are unchecked. No measured shift was compared for Ge. No measured shift was compared for Mo.", "limits": "There is no silicon channel, gate metal or fixed charge, and the layer was put at the interface by hand. The potentials have no explicit long-range electrostatics. PET-MAD's energies favour large dipoles more than r²SCAN's do, so it probably exaggerates differences between layers. The slab's free faces can set its gap. The melt's height is fixed by an assumed volume for each oxide, which the added thickness mostly repeats.", "note": "This is one small glass. Its step scatters from glass to glass by 0.6 to 1.2 V, depending on the layer, so only the mean of many is a prediction. A state's shares are as the DFT code divides it among the atoms, and another division would give other shares.", "zero_of_the_shifts": "The blank only adds HfO₂ to HfO₂, which should shift nothing, yet its vacuum step lies 0.26 ± 0.05 V from that of the stack with no layer, for an unknown cause. So the zero of these shifts is unsure by about that much, and those from the blank were mostly more negative than the measured ones. This layer's mean shift is negative from the blank and positive from the stack with no layer, so the calculation doesn't show which way it moves a threshold.", "threshold_shift_of_all_cells_V": {"mean": -0.179, "standard_error": 0.084, "cells": 123, "mean_from_the_stack_with_no_layer": 0.086}, "r2SCAN": {"vacuum_step_hafnia_less_silica_eV": -0.883, "slab_gap_eV": 1.85, "highest_filled_state_shares": {"Si": 0.0, "O": 0.95, "Hf": 0.05, "Mo": 0.0, "Ge": 0.0}, "lowest_empty_state_shares": {"Si": 0.0, "O": 0.37, "Hf": 0.03, "Mo": 0.6, "Ge": 0.0}, "threshold_shift_V": -1.092, "largest_force_left_eV_per_angstrom": 0.109, "dopants": {"Ge": {"effective_coordination_number": 3.94, "oxygen_bond_angstrom": 1.756, "share_of_its_oxygens_on_Si": 0.0, "share_of_its_oxygens_on_Hf": 0.71}, "Mo": {"effective_coordination_number": 4.26, "oxygen_bond_angstrom": 1.818, "share_of_its_oxygens_on_Si": 0.2, "share_of_its_oxygens_on_Hf": 0.52}}, "Si_O_Si_bridges": 45, "oxygens_on_one_Si": 6, "O_O_bonds": 0}, "structure_from_the_learned_potentials": {"cell_angstrom": [10.5, 10.5, 31.0], "elements": "Si Si O O O Si O Si Si O O Si O O Si O O O O O O Si O O Si Si Si Si O O O Si O O O O Si O Si O O O O O Si O O O Si O O Si O Si O O Si O O O Si O Si O O O O O Si O Si O O O O Hf O Hf O Hf O O Hf O Hf Hf O O Hf O O O Hf O Hf O Hf O O O Hf O Hf O Hf Hf O Hf O O O O O O O O O O O O Hf O O O O Hf Hf O O Hf O O O Hf Hf Hf O Hf O O Hf O O O O O O O Mo O Ge O O O Mo O O O O O Mo O O O O Mo Mo Ge O Mo O O O O", "tags": "011011000100011110110110101111011001110111111100100100111010000011000100212111112222122221121212211111221112212111212121221212121222212221112211111111111111111111111111111111", "positions_angstrom": [[5.265, 9.789, 6.536], [7.578, 5.743, 9.592], [9.466, 5.459, 19.612], [4.364, 3.748, 6.941], [8.625, 5.171, 10.71], [1.821, 5.769, 12.494], [2.082, 4.79, 7.592], [4.171, 7.804, 8.55], [0.012, 1.104, 7.263], [3.133, 9.657, 12.265], [4.382, 6.175, 8.269], [0.307, 8.926, 6.272], [2.952, 1.602, 7.746], [9.406, 1.463, 13.616], [8.998, 9.183, 11.369], [7.755, 3.849, 13.229], [0.252, 9.027, 15.114], [5.263, 8.869, 7.914], [9.945, 2.874, 11.326], [7.436, 8.864, 11.705], [6.665, 4.502, 9.062], [3.634, 8.228, 11.647], [1.788, 2.93, 9.496], [0.81, 10.486, 6.375], [10.029, 1.429, 12.088], [8.231, 9.89, 6.509], [9.564, 8.578, 14.123], [6.544, 7.519, 11.837], [0.607, 5.263, 11.547], [1.054, 0.894, 12.195], [0.596, 0.721, 8.761], [6.659, 2.8, 12.658], [8.094, 10.381, 17.725], [3.448, 6.298, 5.9], [4.139, 8.991, 5.61], [7.188, 5.281, 15.516], [2.593, 0.615, 11.791], [6.768, 2.763, 11.046], [2.056, 1.378, 9.079], [2.542, 7.07, 11.883], [9.391, 8.339, 10.058], [9.193, 0.291, 11.256], [6.586, 6.76, 10.399], [2.835, 4.523, 12.698], [10.049, 4.385, 10.684], [3.405, 1.933, 12.24], [1.498, 8.148, 5.481], [10.365, 4.466, 9.068], [8.041, 0.746, 14.187], [6.758, 9.815, 5.85], [2.825, 8.132, 7.691], [5.802, 3.449, 9.945], [8.307, 6.558, 8.361], [2.994, 7.885, 6.084], [3.935, 8.233, 10.065], [2.787, 0.508, 10.182], [3.928, 3.47, 12.186], [8.932, 0.849, 6.9], [9.96, 8.605, 12.55], [9.318, 9.075, 5.582], [3.603, 5.219, 7.161], [0.397, 2.699, 7.153], [4.455, 2.186, 7.548], [5.073, 0.924, 6.711], [4.468, 3.985, 10.722], [1.319, 6.231, 13.973], [5.297, 2.321, 8.947], [10.45, 8.149, 7.69], [1.056, 3.74, 8.262], [5.054, 7.864, 12.33], [9.045, 8.014, 8.52], [8.076, 9.159, 7.942], [2.107, 5.68, 25.46], [5.48, 3.317, 17.93], [9.103, 5.68, 25.456], [0.202, 8.548, 21.124], [3.976, 9.843, 19.685], [4.15, 5.753, 21.393], [6.22, 8.955, 18.082], [5.753, 3.279, 20.04], [9.096, 2.87, 25.516], [2.102, 0.429, 25.466], [0.354, 1.721, 25.094], [0.358, 0.468, 23.51], [7.668, 5.936, 21.228], [9.109, 9.559, 23.996], [9.108, 0.431, 25.467], [0.353, 3.194, 23.707], [3.855, 6.97, 25.092], [7.455, 2.084, 19.65], [5.482, 4.339, 21.88], [5.604, 8.12, 25.519], [2.985, 0.352, 18.299], [5.6, 0.429, 25.452], [2.485, 6.723, 18.57], [7.363, 0.462, 23.509], [2.106, 4.307, 23.988], [8.999, 4.574, 21.969], [3.953, 4.448, 19.833], [10.017, 2.834, 17.848], [5.564, 8.52, 20.224], [5.215, 9.585, 21.875], [9.1, 4.305, 23.99], [7.341, 5.716, 23.51], [0.252, 5.312, 21.246], [2.373, 3.169, 20.116], [2.302, 1.955, 21.827], [5.598, 4.309, 23.992], [2.107, 2.872, 25.516], [8.905, 1.923, 22.008], [2.105, 8.122, 25.518], [9.756, 5.229, 16.864], [4.011, 1.826, 19.88], [6.903, 4.818, 19.827], [7.359, 8.44, 23.707], [0.378, 3.233, 20.656], [5.6, 5.678, 25.47], [9.417, 9.874, 21.89], [3.843, 0.46, 23.504], [2.242, 4.719, 21.75], [5.606, 9.551, 23.989], [5.597, 2.87, 25.516], [4.211, 3.363, 15.509], [3.856, 8.436, 23.699], [2.297, 8.802, 17.962], [3.85, 1.72, 25.086], [0.447, 8.777, 17.038], [3.852, 3.184, 23.691], [1.654, 4.229, 15.898], [7.354, 6.969, 25.094], [0.358, 8.44, 23.697], [0.359, 5.717, 23.505], [7.347, 3.19, 23.697], [0.327, 1.313, 21.578], [0.358, 6.973, 25.088], [2.106, 9.558, 23.99], [3.859, 5.713, 23.508], [3.76, 0.489, 21.425], [8.34, 9.655, 14.262], [1.873, 9.793, 21.745], [7.35, 1.723, 25.088], [9.11, 8.12, 25.519], [9.627, 0.766, 19.903], [9.479, 7.069, 21.558], [1.519, 1.181, 19.554], [7.453, 7.494, 19.637], [8.892, 7.938, 17.109], [1.181, 6.87, 16.776], [8.105, 5.439, 14.141], [3.627, 5.569, 17.32], [10.198, 4.499, 18.394], [1.418, 4.832, 18.887], [5.926, 9.264, 15.477], [7.302, 9.892, 20.288], [6.289, 10.344, 16.693], [7.145, 6.51, 12.96], [5.253, 3.436, 13.107], [0.78, 0.308, 17.319], [1.397, 7.005, 20.374], [4.694, 0.562, 17.135], [0.574, 5.452, 15.532], [5.964, 1.628, 21.54], [9.145, 7.058, 14.55], [6.887, 1.286, 13.178], [7.341, 1.053, 15.659], [8.22, 8.724, 18.527], [3.97, 3.773, 17.114], [10.494, 1.329, 18.528], [5.83, 6.97, 21.553], [7.642, 1.04, 21.077], [4.045, 7.139, 19.77], [10.031, 8.804, 19.151], [9.805, 4.624, 14.421], [2.761, 2.561, 17.843]]}, "structure_after_r2SCAN": {"cell_angstrom": [10.5, 10.5, 31.0], "elements": "Si Si O O O Si O Si Si O O Si O O Si O O O O O O Si O O Si Si Si Si O O O Si O O O O Si O Si O O O O O Si O O O Si O O Si O Si O O Si O O O Si O Si O O O O O Si O Si O O O O Hf O Hf O Hf O O Hf O Hf Hf O O Hf O O O Hf O Hf O Hf O O O Hf O Hf O Hf Hf O Hf O O O O O O O O O O O O Hf O O O O Hf Hf O O Hf O O O Hf Hf Hf O Hf O O Hf O O O O O O O Mo O Ge O O O Mo O O O O O Mo O O O O Mo Mo Ge O Mo O O O O", "tags": "011011000100011110110110101111011001110111111100100100111010000011000100212111112222122221121212211111221112212111212121221212121222212221112211111111111111111111111111111111", "positions_angstrom": [[5.265, 9.789, 6.536], [7.581, 5.747, 9.598], [9.954, 5.135, 19.784], [4.364, 3.748, 6.941], [8.638, 5.186, 10.713], [1.856, 5.699, 12.545], [2.082, 4.79, 7.592], [4.171, 7.804, 8.55], [0.012, 1.104, 7.263], [3.112, 9.611, 12.247], [4.382, 6.175, 8.269], [0.307, 8.926, 6.272], [2.952, 1.602, 7.746], [9.547, 1.615, 13.603], [9.117, 9.154, 11.423], [7.8, 3.869, 13.336], [0.417, 8.794, 15.215], [5.263, 8.869, 7.914], [9.967, 2.886, 11.278], [7.606, 8.742, 11.868], [6.665, 4.502, 9.062], [3.666, 8.188, 11.662], [1.794, 2.929, 9.494], [0.81, 10.486, 6.375], [10.099, 1.465, 12.066], [8.231, 9.89, 6.509], [9.751, 8.595, 14.122], [6.605, 7.471, 11.893], [0.616, 5.278, 11.574], [1.128, 0.951, 12.155], [0.596, 0.721, 8.761], [6.713, 2.841, 12.727], [8.524, 10.059, 17.719], [3.448, 6.298, 5.9], [4.139, 8.991, 5.61], [7.29, 5.399, 15.643], [2.647, 0.586, 11.763], [6.791, 2.784, 11.099], [2.056, 1.378, 9.079], [2.644, 6.983, 11.972], [9.415, 8.353, 10.056], [9.244, 0.278, 11.322], [6.617, 6.782, 10.413], [2.808, 4.394, 12.681], [10.066, 4.408, 10.686], [3.538, 1.846, 12.225], [1.498, 8.148, 5.481], [10.365, 4.466, 9.068], [8.243, 0.846, 14.216], [6.758, 9.815, 5.85], [2.825, 8.132, 7.691], [5.83, 3.432, 9.962], [8.307, 6.558, 8.361], [2.994, 7.885, 6.084], [3.907, 8.19, 10.069], [2.814, 0.497, 10.154], [3.972, 3.412, 12.191], [8.932, 0.849, 6.9], [10.186, 8.639, 12.549], [9.318, 9.075, 5.582], [3.603, 5.219, 7.161], [0.397, 2.699, 7.153], [4.455, 2.186, 7.548], [5.073, 0.924, 6.711], [4.495, 3.965, 10.736], [1.392, 6.096, 14.052], [5.297, 2.321, 8.947], [10.45, 8.149, 7.69], [1.056, 3.74, 8.262], [5.122, 7.94, 12.312], [9.045, 8.014, 8.52], [8.076, 9.159, 7.942], [2.572, 5.337, 25.629], [6.078, 2.976, 18.144], [9.568, 5.337, 25.626], [0.515, 8.368, 21.063], [4.413, 9.501, 19.83], [4.649, 5.392, 21.549], [6.627, 8.631, 18.201], [6.314, 2.851, 20.263], [9.561, 2.528, 25.685], [2.566, 0.086, 25.635], [0.819, 1.378, 25.263], [0.823, 0.125, 23.679], [8.164, 5.586, 21.4], [9.574, 9.216, 24.166], [9.572, 0.088, 25.637], [0.818, 2.851, 23.877], [4.32, 6.627, 25.261], [7.992, 1.579, 19.902], [5.963, 3.972, 22.061], [6.069, 7.777, 25.688], [3.481, -0.003, 18.414], [6.065, 0.086, 25.622], [2.901, 6.471, 18.72], [7.827, 0.12, 23.679], [2.57, 3.964, 24.158], [9.515, 4.273, 22.144], [4.516, 4.091, 19.986], [10.43, 2.444, 18.107], [6.006, 8.182, 20.379], [5.668, 9.228, 22.023], [9.565, 3.962, 24.159], [7.806, 5.373, 23.679], [0.741, 5.072, 21.413], [2.894, 2.882, 20.245], [2.824, 1.681, 21.99], [6.063, 3.967, 24.162], [2.572, 2.529, 25.686], [9.4, 1.56, 22.152], [2.57, 7.779, 25.687], [10.175, 4.796, 17.066], [4.536, 1.501, 20.057], [7.47, 4.382, 20.054], [7.824, 8.097, 23.876], [0.884, 2.926, 20.803], [6.065, 5.335, 25.64], [9.708, 9.522, 22.091], [4.308, 0.118, 23.674], [2.725, 4.455, 21.873], [6.07, 9.208, 24.158], [6.062, 2.527, 25.686], [4.808, 3.173, 15.739], [4.321, 8.093, 23.868], [2.708, 8.488, 18.046], [4.315, 1.378, 25.255], [0.786, 8.483, 17.132], [4.317, 2.841, 23.86], [1.905, 3.934, 15.725], [7.819, 6.626, 25.263], [0.823, 8.097, 23.866], [0.824, 5.374, 23.674], [7.812, 2.847, 23.867], [0.88, 1.035, 21.788], [0.822, 6.631, 25.257], [2.571, 9.215, 24.16], [4.324, 5.37, 23.677], [4.231, 0.167, 21.574], [8.646, 9.788, 14.247], [2.234, 9.561, 21.825], [7.815, 1.38, 25.257], [9.575, 7.777, 25.689], [10.3, 0.226, 20.137], [9.932, 6.817, 21.654], [2.089, 0.931, 19.65], [7.889, 7.035, 19.673], [9.221, 7.546, 17.106], [1.524, 6.578, 16.867], [8.158, 5.49, 14.227], [4.085, 5.288, 17.53], [10.668, 4.113, 18.61], [1.892, 4.524, 19.025], [6.55, 9.075, 15.634], [7.776, 9.445, 20.383], [6.838, 10.227, 16.797], [7.036, 6.37, 12.992], [5.276, 3.441, 13.139], [1.239, -0.019, 17.457], [1.768, 6.788, 20.466], [5.178, 0.257, 17.303], [0.827, 5.206, 15.652], [6.464, 1.218, 21.763], [9.05, 7.16, 14.398], [7.002, 1.342, 13.287], [7.654, 1.069, 15.752], [8.466, 8.265, 18.509], [4.574, 3.518, 17.358], [11.017, 0.956, 18.731], [6.318, 6.622, 21.675], [8.149, 0.546, 21.355], [4.444, 6.804, 19.962], [10.37, 8.422, 19.088], [9.844, 4.701, 14.593], [3.315, 2.329, 17.976]]}, "run_times": ["melt and quench of 2 cells with the learned potential PET-MAD, 64 runs (174 atoms): 3,781 to 7,024 s each on 4 vCPUs (AMD EPYC, Intel Xeon).", "r²SCAN relaxation, 128 runs (174 atoms): 132 to 1,080 s each on 16 vCPUs (AMD EPYC, Intel Xeon).", "HSE06 single point, 3 runs (174 atoms): 662 to 1,084 s each on 16 vCPUs (AMD EPYC, Intel Xeon)."]}